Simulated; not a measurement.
{"formula": "HfNbB4", "space_group": "P6/mmm", "property": "relaxed structure and formation energy", "method": {"name": "r²SCAN", "program": "dft", "known_error": "On alloys and other crystals with few anions or none in our tests, it missed measured formation enthalpies by 0.05 eV per atom and volumes by 1.5% on average. Its competing phases and elements may have used one too. Put on one zero, their energies agreed within 0.13 meV per atom in nine of ten, but about one magnetic run in fifty ended in another state."}, "notes": ["A learned potential took the relaxation's first steps, and DFT finished it. No distortion of lower symmetry was looked for, except any that an order of spins or orbitals brings, so the crystal may be unstable against one.", "The values with spin–orbit coupling rest on a further run, with no atom moved. All the others leave it out.", "The hull is built from a list of measured and predicted phases of these elements, in the same method. Most of those were relaxed by a learned potential and then loosely by DFT, which in a few left the potential's cell as it was.", "In our tests the cohesive energies of 22 transition metals missed by 0.4 eV per atom on average, and a compound carries its elements' errors in proportion.", "The states at the Fermi level are averaged over about 0.1 eV.", "The formation energy is relative to hcp Hf, bcc Nb and α-rhombohedral B.", "The relaxed crystal is itself among the listed phases, one from the Materials Project."], "structure": {"cell": {"a": 3.12, "c": 6.788}, "sites": [["Hf", "1a", 0, 0, 0], ["Nb", "1b", 0, 0, 0.5], ["B", "4h", "1/3", "2/3", 0.2543]], "relaxed_in": "r²SCAN", "before_relaxation": {"source": "a calculated one from the Alexandria database", "space_group": "P6/mmm", "cell": {"a": 3.135, "c": 6.804}, "sites": [["Hf", "1a", 0, 0, 0], ["Nb", "1b", 0, 0, 0.5], ["B", "4h", "1/3", "2/3", 0.2538]]}}, "values": {"formation_energy_eV_per_atom": -0.914, "energy_above_hull_meV_per_atom": 0, "cohesive_energy_eV_per_atom": 7.17, "band_gap_eV": 0.0, "states_at_fermi_level_per_eV_per_atom": 0.22, "unenhanced_sommerfeld_coefficient_mJ_per_K2_per_mol_of_atoms": 0.52, "density_g_per_cm3": 9.13, "volume_Å3_per_atom": 9.54, "magnetic_order": "none", "formation_energy_with_spin_orbit_eV_per_atom": -0.913, "band_gap_with_spin_orbit_eV": 0.0, "states_at_fermi_level_with_spin_orbit_per_eV_per_atom": 0.22, "dimensions_of_bonding": 3, "is_polar": false, "nearest_neighbours_Å": {"B–B": 1.8, "Nb–B": 2.45, "Hf–B": 2.5}, "neighbours": {"Hf": "12 B at 2.50 Å, 6 Hf at 3.12 Å and 2 Nb at 3.39 Å", "Nb": "12 B at 2.45 Å, 6 Nb at 3.12 Å and 2 Hf at 3.39 Å", "B": "3 B at 1.80 Å, 3 Nb at 2.45 Å and 3 Hf at 2.50 Å"}, "lowest_mixture_of_other_formulas": [{"formula": "HfB2", "space_group": "P6/mmm", "share_of_atoms": 0.5, "formation_energy_eV_per_atom": -1.07, "structure_is_from": "the Materials Project"}, {"formula": "Nb5B12", "space_group": "R-3m", "share_of_atoms": 0.315, "formation_energy_eV_per_atom": -0.719, "structure_is_from": "our own calculations"}, {"formula": "Nb2B3", "space_group": "Cmcm", "share_of_atoms": 0.185, "formation_energy_eV_per_atom": -0.819, "structure_is_from": "the Materials Project"}], "energy_above_that_mixture_meV_per_atom": -1}, "notes_on_the_results": {"notes": ["Another structure of this formula, one from the Materials Project in space group Immm, lies 1 meV per atom below the crystal, which counts as a tie, and has nearly the same volume.", "No lower state came from starting with parallel or opposed spins."]}, "run_times": {"relaxation_and_ground_state": ["The learned potential PET-MAD, first guess at the structure, which DFT may not use (6 atoms): 12 s on 4 vCPUs (Intel Xeon).", "r²SCAN single point, 8 runs: from 7 s (6 atoms, 864 k-points, light settings) to 13 s (12 atoms, 363 k-points, spin-polarised, light settings) on 4 vCPUs (AMD EPYC), summing to 79 s.", "r²SCAN single point, 2 runs (12 atoms, 432 k-points, spin-polarised, light settings): 8 to 10 s each on 16 vCPUs (AMD EPYC).", "r²SCAN relaxation (6 atoms, 864 k-points, 5 steps): 14 s on 4 vCPUs (AMD EPYC).", "r²SCAN single point with band energies (6 atoms, 1,014 k-points, bands at 300 k-points): 11 s on 4 vCPUs (AMD EPYC).", "r²SCAN single point with density of states (6 atoms, 405 k-points, 3,240-point k-mesh for the density of states): 13 s on 4 vCPUs (AMD EPYC).", "r²SCAN+SOC single point with density of states (6 atoms, 405 k-points, 3,240-point k-mesh for the density of states): 9 s on 16 vCPUs (AMD EPYC).", "Together these used 16 vCPU-minutes."]}}